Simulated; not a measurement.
{"formula": "Sr2Au4Ga3Al", "space_group": "P-4m2", "property": "Bader charges", "method": {"name": "r²SCAN, with Bader's analysis of the density", "program": "our DFT code", "known_error": "In our tests on over 100 crystals, our DFT code's and VASP's mean charges of an element differed by 0.01 e in the median, and by about 0.3 e at most, in perchlorates, where our DFT code's match a calculation with all the electrons."}, "notes": ["Sites are numbered by element in the order of the structure's list, and are given only where an element's atoms differ by 0.05 e or more.", "A Bader charge is not an oxidation state: in a salt it's usually smaller, and in an alloy it also counts how the atoms share the space.", "Our own script averages the atoms' charges, and gives any maximum of the density on a bond between two like atoms of a non-metal or metalloid to those atoms.", "Electrons between the atoms, as in an electride, count as an atom's unless the density has a maximum there.", "The values leave out spin–orbit coupling."], "structure": {"cell": {"a": 4.493, "c": 10.564}, "sites": [["Sr", "2g", 0, 0.5, 0.2473], ["Au", "1a", 0, 0, 0], ["Au", "1b", 0.5, 0.5, 0], ["Au", "2g", 0, 0.5, 0.6272], ["Ga", "1c", 0.5, 0.5, 0.5], ["Ga", "2g", 0, 0.5, 0.8733], ["Al", "1d", 0, 0, 0.5]], "relaxed_in": "r²SCAN", "starting_structure": "a calculated one from the Alexandria database"}, "values": {"mean_charges_e": {"Sr": 1.44, "Au": -1.35, "Ga": 0.33, "Al": 1.52}, "charges_of_unlike_sites_e": {"Au1": -0.87, "Au2": -0.88, "Au3": -1.82}, "mean_basin_volumes_Å3": {"Sr": 18.8, "Au": 28.6, "Ga": 16.9, "Al": 10.5}}, "ground_state": {"method": "r²SCAN", "program": "our DFT code", "energy_above_hull_meV_per_atom": 4, "magnetic_order": "none"}, "run_times": {"this_property": ["Our DFT code, r²SCAN single point with Bader charges (10 atoms, 432 k-points): 46 s on 4 vCPUs (AMD EPYC)."]}}